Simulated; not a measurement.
{"formula": "SrYAuTe3", "space_group": "P2_1/m", "property": "Seebeck coefficient against doping and temperature", "of": {"carriers": "electrons"}, "method": {"name": "Boltzmann equation at a constant relaxation time, on r²SCAN's bands with spin–orbit coupling and without rVV10", "program": "The DFT code and BoltzTraP2 26.3.1", "known_error": "In our tests on 18 doped crystals with gaps under 1 eV in r²SCAN, it missed 76 measured coefficients by 24 μV/K in the median, and nine in ten by under 100. Our checks add no k-points between the lines that a note describes, so a value can occasionally be off by several times what they show, above all where many bands cross near an edge, as in a supercell."}, "notes": ["Each mass is that of one parabolic band with as many electrons and the same conductivity or Seebeck coefficient. Those are of the electrons alone, and count the undoped crystal's own among them.", "The values without an axis are for grains of all orientations side by side. In so low a symmetry the axes are the conductivity's principal ones, which are found anew at each doping and temperature.", "While one sign of carrier conducts, the coefficient depends on how the relaxation time changes with energy, and not on its length. The second set of values has scattering in proportion to the density of states, which in doped crystals missed measurements by more, nearly always falling short, and sometimes had the wrong sign.", "The highest power factor is sought among the dopings of 10¹⁷ to 10²¹ per cm³ that give the coefficient the carriers' own sign, and leave the Fermi level within 0.5 eV of the gap.", "Doping only moves the Fermi level in the static crystal's bands, which is crude at 10²¹ per cm³. Phonon drag and polarons are left out, and whether the crystal can be so doped or so heated isn't calculated.", "The remaining notes are on the crystal's structure and ground state.", "Without spin–orbit coupling, a narrow gap in r²SCAN+rVV10 of a compound of Sb, Te, Hg or Tl can be too wide as well as too narrow.", "With spin–orbit coupling a gap in r²SCAN+rVV10 is usually too narrow, so it needn't be nearer the real one than the gap without."], "caution": "Some of these results are doubtful; see the notes after them.", "structure": {"cell": {"a": 8.578, "b": 4.353, "c": 10.217, "beta": 104.07}, "sites": [["Sr", "2e", 0.2099, 0.25, 0.2756], ["Y", "2e", 0.6832, 0.25, 0.1679], ["Au", "2e", 0.0859, 0.25, 0.5896], ["Te", "2e", 0.076, 0.25, 0.8595], ["Te", "2e", 0.5748, 0.25, 0.8529], ["Te", "2e", 0.7264, 0.25, 0.4704]], "relaxed_in": "r²SCAN+rVV10", "starting_structure": "a calculated one from the Alexandria database"}, "values": {"net_doping_per_cm3": [1e+18, 1e+19, 1e+20, 1e+21], "seebeck_coefficient_microvolt_per_K": {"300 K": [-392, -203, -67, null], "600 K": [-434, -292, -124, null], "900 K": [-142, -313, -168, null]}, "seebeck_coefficient_with_scattering_by_density_of_states_microvolt_per_K": {"300 K": [-344, -158, -36, null], "600 K": [-393, -237, -77, null], "900 K": [-183, -264, -112, null]}, "seebeck_coefficient_by_axis_microvolt_per_K": {"best conducting": {"300 K": [-392, -203, -66, null], "600 K": [-469, -291, -122, null], "900 K": [8, -334, -165, null]}, "second": {"300 K": [-394, -205, -71, null], "600 K": [-395, -296, -128, null], "900 K": [-346, -290, -173, null]}, "third": {"300 K": [-387, -197, -52, null], "600 K": [-412, -277, -110, null], "900 K": [-110, -294, -159, null]}}, "conductivity_over_relaxation_time_1e18_per_ohm_m_s": {"300 K": [0.075, 0.75, 6.8, null], "600 K": [0.078, 0.7, 6.6, null], "900 K": [0.28, 0.72, 6.3, null]}, "conductivity_over_relaxation_time_by_axis_1e18_per_ohm_m_s": {"best conducting": {"300 K": [0.12, 1.2, 11, null], "600 K": [0.12, 1.1, 10, null], "900 K": [0.44, 1.1, 9.7, null]}, "second": {"300 K": [0.086, 0.85, 8.1, null], "600 K": [0.094, 0.83, 8.0, null], "900 K": [0.33, 0.89, 7.7, null]}, "third": {"300 K": [0.021, 0.21, 1.6, null], "600 K": [0.02, 0.18, 1.5, null], "900 K": [0.071, 0.17, 1.4, null]}}, "undoped_seebeck_coefficient_microvolt_per_K": {"300 K": 15, "600 K": -39, "900 K": -64}, "undoped_seebeck_coefficient_with_scattering_by_density_of_states_microvolt_per_K": {"300 K": -47, "600 K": -114, "900 K": -128}, "undoped_seebeck_coefficient_by_axis_microvolt_per_K": {"best conducting": {"300 K": 350, "600 K": 167, "900 K": 94}, "second": {"300 K": -582, "600 K": -380, "900 K": -315}, "third": {"300 K": 85, "600 K": -6, "900 K": -37}}, "undoped_conductivity_over_relaxation_time_1e18_per_ohm_m_s": {"300 K": 9.4e-05, "600 K": 0.03, "900 K": 0.27}, "undoped_conductivity_over_relaxation_time_by_axis_1e18_per_ohm_m_s": {"best conducting": {"300 K": 0.00016, "600 K": 0.051, "900 K": 0.45}, "second": {"300 K": 9.3e-05, "600 K": 0.031, "900 K": 0.29}, "third": {"300 K": 2.9e-05, "600 K": 0.0084, "900 K": 0.068}}, "undoped_carriers_of_each_sign_per_cm3": {"300 K": 610000000000000.0, "600 K": 2.3e+17, "900 K": 2.3e+18}, "fermi_level_above_the_conduction_band_bottom_eV": {"300 K": [-0.05, 0.02, 0.16, null], "600 K": [-0.16, -0.04, 0.14, null], "900 K": [-0.21, -0.11, 0.11, null]}, "conductivity_mass_in_electron_masses": {"300 K": [0.37, 0.38, 0.41, null], "600 K": [0.4, 0.4, 0.43, null], "900 K": [0.42, 0.42, 0.45, null]}, "seebeck_mass_in_electron_masses": {"300 K": [0.45, 0.46, 0.49, null], "600 K": [0.48, 0.48, 0.51, null], "900 K": [0.5, 0.5, 0.52, null]}, "highest_power_factor_over_relaxation_time_1e10_W_per_m_K2_s": {"300 K": 3.5, "600 K": 10, "900 K": 18}, "doping_at_that_power_factor_per_cm3": {"300 K": 3e+19, "600 K": 1e+20, "900 K": 2e+20}, "seebeck_coefficient_at_that_power_factor_microvolt_per_K": {"300 K": -128, "600 K": -126, "900 K": -133}, "gap_of_these_bands_eV": 0.49}, "ground_state": {"method": "r²SCAN+rVV10", "program": "dft", "energy_above_hull_meV_per_atom": 13, "magnetic_order": "none"}, "notes_on_the_results": {"notes": ["The undoped crystal's own electrons and holes change the coefficient by 10 μV/K or more up to 10¹⁸ per cm³ at 600 K and up to 10¹⁹ at 900 K, and the second set's often at heavier doping and lower temperature too. Those values hang on the gap, and on giving electrons and holes the same relaxation time. r²SCAN usually makes a gap too narrow. HSE06 gives these bands a gap of 0.79 eV.", "The bands have a gap of 0.49 eV, against a gap of 0.59 eV without spin–orbit coupling.", "Within 0.3 eV of their bottom, the conduction bands have minima at the zone-boundary point k = (0, 0, 0.5) (one valley) and at Γ (one valley, 0.25 eV higher). Here k is in the reciprocal axes of the conventional cell. Valleys with a barrier of under 15 meV between them count as one. Where two bands cross, the interpolation can make the crossing look like a valley.", "The sums count the calculated bands' states within 1.2 eV of the band edges, with BoltzTraP2's limit on the Fermi function's argument (fd._FD_XMAX) set to 60. For the second set, our script finds the mean squared velocity at each energy in bins of 0.005 meV, on up to eight randomly shifted k-meshes.", "BoltzTraP2 interpolated the bands from 706 k-points that symmetry leaves distinct, and misses further points near the edges by about 1 meV. The crystal's lattice planes lie up to 9.9 Å apart, so each k-point near a band edge was put on a line of 16 across the zone, at right angles to those planes. As a check, the sums were repeated with lines of half as many, and with a Fourier series that is smoother from one line to the next, each time with other random shifts. That changes the given tables of Seebeck coefficients and conductivities by 2% or less, with a coefficient's size taken as at least 86 μV/K and at most 500.", "The undoped values hang on the gap, and the coefficient above all on the assumption that electrons and holes have the same relaxation time. At 300 K the two sets disagree even in its sign, so the bands alone don't settle it. At 300 K they hold only for a perfect crystal, since a real one's defects can outnumber so few carriers.", "A null Seebeck coefficient at one doping is where the Fermi level would lie over 0.5 eV beyond the gap, which wasn't calculated."]}, "run_times": {"this_property": ["r²SCAN single point, 2 runs (12 atoms): 13 s (30 k-points) and 22 s (100 k-points) on 4 vCPUs (AMD EPYC).", "r²SCAN single point with band energies, 2 runs (12 atoms, 60 k-points): 14 s (bands at 30 k-points) and 19 s (bands at 119 k-points) on 16 vCPUs (AMD EPYC).", "r²SCAN+SOC single point with band energies, 4 runs (12 atoms, 48 k-points): from 24 s (bands at 33 k-points) to 2.0 min (bands at 103 k-points) on 16 vCPUs, summing to 4.1 min.", "r²SCAN+SOC single point with band energies, 3 runs (12 atoms, 48 k-points): from 99 s (bands at 164 k-points) to 2.2 min (bands at 165 k-points) on 16 vCPUs (Intel Xeon), summing to 5.8 min.", "BoltzTraP2, band interpolation and Boltzmann transport, 3 runs (12 atoms, 9 bands): from 20 s to 31 s (both of those: 706 irreducible k-points) on 4 vCPUs (AMD EPYC), summing to 77 s.", "BoltzTraP2, band interpolation and search for valleys (12 atoms, 9 bands, 219 irreducible k-points): 6 s on 4 vCPUs (AMD EPYC).", "Together these used 2.9 vCPU-hours."]}}